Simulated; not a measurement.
{"formula": "Zr2Ge", "space_group": "Pnma", "property": "relaxed structure and formation energy", "method": {"name": "r²SCAN", "program": "dft", "known_error": "On alloys and other crystals with few anions or none in our tests, it missed measured formation enthalpies by 0.05 eV per atom and volumes by 1.5% on average. Its competing phases and elements may have used any of our builds. Put on one zero, their energies agreed within 0.13 meV per atom in nine of ten, but about one magnetic run in fifty ended in another state."}, "notes": ["A learned potential took the relaxation's first steps, and DFT finished it. No distortion of lower symmetry was looked for, except any that an order of spins or orbitals brings, so the crystal may be unstable against one.", "The hull is built from a list of measured and predicted phases of these elements, in the same method. Most of those were relaxed by a learned potential and then loosely by DFT, which in a few left the potential's cell as it was.", "In our tests the cohesive energies of 22 transition metals missed by 0.4 eV per atom on average, and a compound carries its elements' errors in proportion.", "The states at the Fermi level are averaged over about 0.1 eV.", "A label such as Zr1 counts that element's sites, in the structure's order.", "The formation energy is relative to ω-Zr (lower in r²SCAN than its usual form) and diamond Ge."], "caution": "Some of these results are doubtful; see the notes after them.", "values": {"formation_energy_eV_per_atom": -0.718, "energy_above_hull_meV_per_atom": 89, "cohesive_energy_eV_per_atom": 5.8, "band_gap_eV": 0.0, "states_at_fermi_level_per_eV_per_atom": 0.69, "unenhanced_sommerfeld_coefficient_mJ_per_K2_per_mol_of_atoms": 1.63, "density_g_per_cm3": 6.91, "volume_Å3_per_atom": 20.43, "magnetic_order": "ferromagnetic", "kind_of_order_is_decided_in_this_method": false, "net_moment_μB_per_formula_unit": 0.69, "dimensions_of_bonding": 3, "is_polar": false, "nearest_neighbours_Å": {"Zr–Ge": 2.75}, "neighbours": {"Zr1": "5 Ge (2 at 2.84, 2 at 3.02 and 1 at 3.03 Å) and 8 Zr at 3.16 to 3.56 Å", "Zr2": "4 Ge (1 at 2.75, 2 at 2.76 and 1 at 2.90 Å) and 8 Zr at 2.95 to 3.56 Å", "Ge": "9 Zr at 2.75 to 3.03 Å"}, "shortest_distances_of_other_pairs_Å": {"Ge–Ge": 3.86}, "lowest_mixture_of_other_formulas": [{"formula": "Zr5Ge3", "space_group": "P6_3/mcm", "share_of_atoms": 0.667, "formation_energy_eV_per_atom": -0.874, "structure_is_from": "the Materials Project"}, {"formula": "Zr3Ge", "space_group": "P4_2/n", "share_of_atoms": 0.333, "formation_energy_eV_per_atom": -0.597, "structure_is_from": "the Materials Project"}], "energy_above_that_mixture_meV_per_atom": 64}, "structure": {"cell": {"a": 7.226, "b": 3.862, "c": 8.785}, "sites": [["Zr", "4c", 0.0428, 0.25, 0.1643], ["Zr", "4c", 0.1342, 0.25, 0.5622], ["Ge", "4c", 0.2444, 0.25, 0.8614]], "relaxed_in": "r²SCAN", "before_relaxation": {"source": "a calculated one from the Alexandria database", "space_group": "Pnma", "cell": {"a": 7.202, "b": 3.887, "c": 8.793}, "sites": [["Zr", "4c", 0.0467, 0.25, 0.1676], ["Zr", "4c", 0.1346, 0.25, 0.5636], ["Ge", "4c", 0.2405, 0.25, 0.8654]]}}, "notes_on_the_results": {"notes": ["The crystal lies 89 meV per atom above another structure of this formula, one built by analogy with a form of Hf₂Ge, in space group I4/mcm. That structure has a formation energy of −0.806 eV per atom and 20.0 Å³ per atom, and is listed with 6 atoms in its primitive cell. On its own mesh of k-points, that structure's gap is zero in r²SCAN.", "The magnetic order is undecided, since the lowest states are too close to rank with confidence. DFT often gives a metal weak moments that the real one lacks, so this one's may not be real."]}, "run_times": {"relaxation_and_ground_state": ["The learned potential PET-MAD, first guess at the structure, which DFT may not use (12 atoms): 10 s on 4 vCPUs (AMD EPYC).", "r²SCAN single point, 7 runs (12 atoms): from 8 s (126 k-points, light settings) to 40 s (144 k-points, spin-polarised, light settings) on 4 vCPUs, summing to 3.0 min.", "r²SCAN single point, 11 runs (spin-polarised): from 10 s (12 atoms, 126 k-points, light settings) to 68 s (24 atoms, 72 k-points, light settings) on 16 vCPUs, summing to 6.2 min.", "r²SCAN relaxation, 2 runs (12 atoms, spin-polarised): 32 s (168 k-points, 6 steps) and 2.0 min (360 k-points, 5 steps) on 16 vCPUs (Intel Xeon).", "r²SCAN single point, 2 runs (12 atoms, 126 k-points, spin-polarised, light settings): 2.0 to 4.0 min each on 4 vCPUs.", "r²SCAN single point (24 atoms, 80 k-points, spin-polarised, light settings): 1.8 min on 16 vCPUs (Intel Xeon).", "r²SCAN single point with band energies (12 atoms, 360 k-points, bands at 198 k-points, spin-polarised): 52 s on 16 vCPUs (Intel Xeon).", "Together these used 3.7 vCPU-hours."]}}